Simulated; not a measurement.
{"formula": "Ba6SrCa2", "space_group": "Fmmm", "property": "magnetic ground state among collinear orders", "method": {"name": "r²SCAN", "program": "dft", "known_error": "On metals with no moment on V to Ni or in an f shell in our tests, it told rightly whether a magnet has a net moment or is an antiferromagnet in 4 of 7, gave moments to 7 of 18 that have no magnetic order, and made weak magnets' moments several times too large. Its competing phases and elements may have used any of our builds. Put on one zero, their energies agreed within 0.13 meV per atom in nine of ten, but about one magnetic run in fifty ended in another state."}, "notes": ["The moments are spins alone, and a site's is that within a sphere whose radius is about 0.4 of its atom's shortest bond.", "A label such as Ba2 counts that element's sites, in the structure's order.", "The polarisation is averaged over about 0.1 eV."], "caution": "Some of these results are doubtful; see the notes after them.", "structure": {"cell": {"a": 6.923, "b": 15.192, "c": 20.785}, "sites": [["Ba", "8h", 0, 0.3394, 0], ["Ba", "16m", 0, 0.1562, 0.1698], ["Sr", "4a", 0, 0, 0], ["Ca", "8i", 0, 0, 0.3377]], "relaxed_in": "r²SCAN", "starting_structure": "a calculated one from the Alexandria database"}, "values": {"magnetic_order": "ferromagnetic", "kind_of_order_is_decided_in_this_method": false, "net_moment_μB_per_formula_unit": 0.45, "magnetisation_T": 0.01, "site_moments_μB": {"Ba2": 0.04, "Ca": 0.04}, "spin_polarisation_at_fermi_level_percent": 3, "list_of_orders": [{"order": "parallel spins", "energy_meV_per_magnetic_atom": 0}, {"order": "no moments", "energy_meV_per_magnetic_atom": 48}]}, "ground_state": {"method": "r²SCAN", "program": "dft", "energy_above_hull_meV_per_atom": 23}, "notes_on_the_results": {"notes": ["By their coarse meshes of k-points, the list's energies can be several meV off.", "The magnetic order is undecided, since no order with opposed spins was tried. The values are for parallel spins. DFT often gives a metal weak moments that the real one lacks, so this one's may not be real.", "This is the lowest state found from two collinear starts. The list's distances and energies, per magnetic atom, are from rougher runs with fewer k-points, on the structure relaxed from parallel spins. With the two compared states relaxed and with the full k-points, the best other state lies 45 meV per magnetic atom higher. The atoms that count as magnetic here are 2/3 of the Ba and all of the Ca."]}}